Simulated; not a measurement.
{"formula": "Ti4Ni3", "space_group": "R-3", "property": "magnetic ground state among collinear orders", "method": {"name": "r²SCAN", "program": "dft", "known_error": "On metals with no moment on V to Ni or in an f shell in our tests, it told rightly whether a magnet has a net moment or is an antiferromagnet in 4 of 7, gave moments to 7 of 18 that have no magnetic order, and made weak magnets' moments several times too large. Its competing phases and elements may have used any of our builds. Put on one zero, their energies agreed within 0.13 meV per atom in nine of ten, but about one magnetic run in fifty ended in another state."}, "notes": ["The moments are spins alone, and a site's is that within a sphere whose radius is about 0.4 of its atom's shortest bond.", "A label such as Ti1 counts that element's sites, in the structure's order.", "r²SCAN can give a metal moments that are too large, or that the real one lacks, and can choose the wrong order."], "caution": "Some of these results are doubtful; see the notes after them.", "values": {"magnetic_order": "antiferromagnetic", "kind_of_order_is_decided_in_this_method": true, "net_moment_μB_per_formula_unit": 0.0, "site_moments_μB": {"Ti1": [0.85, -0.85], "Ti2": [0.76, -0.76]}, "list_of_orders": [{"order": "the ground state's order (spins opposed in all of the Ti1–Ti2 pairs at 2.58 Å, 1/3 at 6.64 Å and 2/3 of the Ti1–Ti1 pairs at 6.80 Å)", "energy_meV_per_magnetic_atom": -2.1}, {"order": "spins opposed in all of the Ti1–Ti2 pairs at 2.58 Å, all at 6.64 Å and none of the Ti1–Ti1 pairs at 6.80 Å", "energy_meV_per_magnetic_atom": 0}, {"order": "spins opposed in half of the Ti1–Ti2 pairs at 2.58 Å, half at 6.64 Å and all of the Ti1–Ti1 pairs at 6.80 Å", "energy_meV_per_magnetic_atom": 36}]}, "structure": {"cell": {"a": 11.403, "c": 5.152}, "sites": [["Ti", "3a", 0, 0, 0], ["Ti", "3b", 0, 0, 0.5], ["Ti", "18f", 0.0457, 0.2345, 0.2129], ["Ni", "18f", 0.0483, 0.2531, 0.7224]], "relaxed_in": "r²SCAN", "starting_structure": "a calculated one from the Alexandria database"}, "ground_state": {"method": "r²SCAN", "program": "dft", "energy_above_hull_meV_per_atom": 82}, "notes_on_the_results": {"notes": ["By their coarse meshes of k-points, the list's energies can be several meV off.", "Spins are opposed in all of the Ti1–Ti2 pairs at 2.58 Å. The spins form alternating (012) layers, 2.5 Å apart.", "This is the lowest state found from eight collinear starts. The list's distances and energies, per magnetic atom, are from rougher runs with fewer k-points, on the structure relaxed from parallel spins. With the full k-points, and relaxed only where that promised a gain, this state lies 2.1 meV per magnetic atom below the state that parallel spins led to. Relaxing this order promised next to no gain, so its structure is the one to which the parallel start relaxed. Some spins of a parallel start turned over by themselves, so there is no relaxed parallel state to compare with. The list leaves out further states, from +39 up. The atoms that count as magnetic here are 1/4 of the Ti."]}}